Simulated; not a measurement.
{"formula": "Ca2PtN2", "space_group": "I4/mmm", "property": "altermagnetism and spin splitting", "method": {"name": "r²SCAN", "program": "dft", "known_error": "Its classing of a given order agreed with a second analysis for all 137 antiferromagnets in our tests, so it is as sure as the calculated order and structure."}, "notes": ["These values belong to the calculated collinear order, which may well not be the real one, and another order would have others.", "In the calculated order, spins are opposed in all of the Pt–Pt pairs at 3.59 Å and in none at 5.08 Å. The real crystal's pattern can be another.", "The values leave out spin–orbit coupling.", "The remaining notes are on the crystal's structure and ground state.", "The magnetic orders were compared without spin–orbit coupling, which is strong on Pt, and can change which is lowest.", "r²SCAN can choose the wrong magnetic order, or give one to a crystal that really has none."], "caution": "The crystal's structure or ground state is in some doubt; see the notes after the results.", "structure": {"cell": {"a": 3.59, "c": 12.476}, "sites": [["Ca", "4e", 0, 0, 0.3474], ["Pt", "2a", 0, 0, 0], ["N", "4e", 0, 0, 0.1533]], "relaxed_in": "r²SCAN", "starting_structure": "a calculated one, made by putting other elements into a structure from the Materials Project or the Crystallography Open Database and relaxing it with the learned potential PET-OMat"}, "values": {"is_altermagnet": false, "largest_spin_moment_within_a_sphere_μB": 0.51}, "ground_state": {"method": "r²SCAN", "program": "dft", "energy_above_hull_meV_per_atom": 0, "magnetic_order": "antiferromagnetic"}, "notes_on_the_results": {"notes": ["It isn't an altermagnet, since a translation takes one spin's atoms to the other's, which makes the two spins' bands the same at every k-point. None of the orders that were searched is one.", "The remaining notes are on the crystal's structure and ground state.", "Calculated moments can open a gap as narrow as this crystal's in one that is really a metal, as r²SCAN's do in TaSe₂, though a real gap may also be wider."]}}